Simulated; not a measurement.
{"formula": "NiPuCl6", "space_group": "C2/m", "property": "magnetic ground state among collinear orders", "method": {"name": "r²SCAN+U+rVV10 (U = 2.4 eV on Ni)", "program": "dft", "known_error": "On oxides and halides with a U in our tests, it told rightly whether a magnet has a net moment or is an antiferromagnet in 158 of 184, missed measured ordered moments by 0.3 μB on average, and gave an order to 10 of 11 that really have none."}, "notes": ["The moments are spins alone, and a site's is that within a sphere whose radius is about 0.4 of its atom's shortest bond.", "A label such as Cl1 counts that element's sites, in the structure's order.", "The values with spin–orbit coupling rest on a further run, with no atom moved and the spins started along c. All the others leave it out. A small change in an actinide's spin doesn't show that the coupling matters little.", "A partly filled 5f shell has several states in r²SCAN, and a calculation can end in one that is up to 0.1 eV per atom above the lowest, with another gap and another ranking of the magnetic orders.", "The moments on plutonium are the spins alone, without the orbital moment, which opposes the spin and is usually as large or larger. The real moments on plutonium, and their order, may be quite different, or they may vanish.", "r²SCAN puts the filled 5f levels of plutonium too high and the empty ones too low, so the real gap may be much wider than r²SCAN's, as it was by 1.5 to 2 eV in our tests of three dioxides."], "caution": "Some of these results are doubtful; see the notes after them.", "values": {"magnetic_order": "antiferromagnetic", "kind_of_order_is_decided_in_this_method": true, "net_moment_μB_per_formula_unit": 0.0, "site_moments_μB": {"Ni": [1.68, -1.68], "Pu": [3.85, -3.85], "Cl1": [0.05, -0.05, 0.0], "Cl2": [0.06, -0.06, 0.02, -0.02]}, "with_spin_orbit": {"sizes_of_spin_moments_μB": {"Ni": 1.67, "Pu": 3.67}}, "without_it_on_the_same_k_points": {"sizes_of_spin_moments_μB": {"Ni": 1.68, "Pu": 3.85}}, "list_of_orders": [{"order": "the ground state's order (spins opposed in half of the Ni–Pu pairs at 3.69 Å, half at 5.02 Å, all of the Ni–Ni pairs at 6.21 Å, half of the Ni–Pu pairs at 6.22 Å and none of the Ni–Ni pairs at 6.23 Å)", "energy_meV_per_magnetic_atom": -112}, {"order": "spins opposed in half of the Ni–Pu pairs at 3.69 Å, half at 5.02 Å, all of the Ni–Ni pairs at 6.21 Å, half of the Ni–Pu pairs at 6.22 Å and all of the Ni–Ni pairs at 6.23 Å", "energy_meV_per_magnetic_atom": -34}, {"order": "Ni opposed to Pu (spins opposed in all of the Ni–Pu pairs at 3.69 Å, all at 5.02 Å, none of the Ni–Ni pairs at 6.21 Å, all of the Ni–Pu pairs at 6.22 Å and none of the Ni–Ni pairs at 6.23 Å)", "energy_meV_per_magnetic_atom": -3.1}, {"order": "parallel spins", "energy_meV_per_magnetic_atom": 0}]}, "structure": {"cell": {"a": 6.253, "b": 10.775, "c": 6.211, "beta": 107.36}, "sites": [["Ni", "2a", 0, 0, 0], ["Pu", "2d", 0, 0.5, 0.5], ["Cl", "4i", 0.2475, 0, 0.761], ["Cl", "8j", 0.2261, 0.1571, 0.2343]], "relaxed_in": "r²SCAN+U+rVV10 (U = 2.4 eV on Ni)", "starting_structure": "a calculated one from the Alexandria database"}, "ground_state": {"method": "r²SCAN+U+rVV10", "program": "dft", "energy_above_hull_meV_per_atom": 66}, "notes_on_the_results": {"notes": ["By their coarse meshes of k-points, the list's energies can be several meV off.", "Spins are opposed in half of the Ni–Pu pairs at 3.69 Å and in half at 5.02 Å. The spins form (001) layers 3.0 Å apart, two up and two down. The pairs that Cl bridges at over 140° are Ni–Cl–Pu at 5.02 Å (179°), half opposed.", "This is the lowest state found from 14 collinear starts. The list's distances and energies, per Ni or Pu atom, are from rougher runs with fewer k-points, on the structure relaxed from parallel spins. With the two compared states relaxed and with the full k-points, this state lies 1.6 meV per Ni or Pu atom below parallel spins. The list leaves out further states, from −2.9 up.", "The list's differences are far larger than the final runs', so its states probably have other fillings of the orbitals, and those differences aren't couplings of the spins."]}}